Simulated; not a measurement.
{"formula": "Ho3Co2Ge4", "space_group": "C2/m", "property": "electric field gradients and quadrupole couplings", "method": {"name": "r²SCAN", "program": "our DFT code", "known_error": "In our tests on 74 crystals, none a known magnet or with a U, 83 quadrupole couplings lay typically 10% from the measured ones, but small ones can be far off, and in four salts with nearly degenerate d orbitals Fe's Mössbauer splittings were mostly 1.6 to 3 times too large."}, "notes": ["The gradients are for atoms at rest. Vzz is the tensor's principal value of largest size. A coupling is the size of eQVzz/h, for the isotope's tabulated quadrupole moment Q (Stone, IAEA, INDC(NDS)-0833, 2021). A site's number counts its element's sites in the structure's order.", "The gradients are those of the magnetic state, whose order, uneven filling of the orbitals or slight distortion can give a site a gradient or an asymmetry that the structure's symmetry forbids. Where it makes a site's atoms differ, the largest is given. An NQR line leaves out the hyperfine field of that order, which would split it.", "In our tests on five metals of lanthanides with 4f in the core, each relaxed in both codes, our DFT code's and VASP's gradients at atoms other than the lanthanide and Pt differed by up to a quarter, and small ones and their asymmetries by more.", "Any hyperfine field from the 4f moments of Ho is left out.", "The remaining notes are on the crystal's structure and ground state.", "Ho is calculated as trivalent, with its 4f electrons held in the core, so their moment and levels are left out. Its PAW file is pslibrary's, regenerated with an added f projector that was set by agreement with VASP.", "r²SCAN puts the magnetic metals Cr, Fe and Co too low in energy beside many of their compounds, so one that has been made can seem unstable, most of all where that element is among its competing phases.", "r²SCAN can give a metal moments that are too large, or that the real one lacks, and can choose the wrong order."], "caution": "Some of these results are doubtful; see the notes after them.", "values": {"sites": {"Ho1": {"Vzz_1e21_V_per_m2": null}, "Ho2": {"Vzz_1e21_V_per_m2": null}, "Co": {"Vzz_1e21_V_per_m2": 4.74, "asymmetry": 0.91, "Vzz_axis": "at 85° to its shortest bond (to Ge)", "isotope": "59Co", "quadrupole_coupling_size_MHz": 48.2, "highest_NQR_line_MHz": 9.39}, "Ge1": {"Vzz_1e21_V_per_m2": 10.1, "asymmetry": 0.86, "isotope": "73Ge", "quadrupole_coupling_size_MHz": 47.7, "highest_NQR_line_MHz": 7.45}, "Ge2": {"Vzz_1e21_V_per_m2": -12.6, "asymmetry": 0.18, "isotope": "73Ge", "quadrupole_coupling_size_MHz": 59.8, "highest_NQR_line_MHz": 9.94}}}, "structure": {"cell": {"a": 10.53, "b": 4.14, "c": 7.989, "beta": 107.95}, "sites": [["Ho", "2a", 0, 0, 0], ["Ho", "4i", 0.3742, 0, 0.3088], ["Co", "4i", 0.3113, 0, 0.6332], ["Ge", "4i", 0.0957, 0, 0.4], ["Ge", "4i", 0.2906, 0, 0.9213]], "relaxed_in": "r²SCAN", "starting_structure": "a calculated one from the Materials Project"}, "ground_state": {"method": "r²SCAN", "program": "our DFT code", "energy_above_hull_meV_per_atom": 8, "magnetic_order_without_4f_moments": "antiferromagnetic"}, "notes_on_the_results": {"notes": ["In 10²¹ V/m², Vzz comes out as +1.51 (asymmetry 0.09) at Ho1 and −4.47 (asymmetry 0.24) at Ho2. That isn't given as a value, since the 4f electrons are frozen as a round shell, which leaves out their own gradient.", "By Löwdin's projections, Co's d orbitals hold 7.89 electrons, and dxy + dx²−y² − (dxz + dyz)/2 − dz² is +0.11, with z along the axis of Vzz. These counts move charge from anions to cations, so they compare only between sites with like neighbours, and to about 0.03 electron. A positive imbalance makes Vzz more positive, but uneven p orbitals, which aren't counted, often outweigh it.", "At Ge1 and Ge2, a coarser mesh of k-points may change the gradient by up to a quarter, or by 0.04 × 10²¹ V/m² where it is small.", "Where the asymmetry is near 1, Vzz's sign and axis say little."]}, "run_times": {"this_property": ["Our DFT code, r²SCAN single point with electric field gradients, 2 runs (18 atoms, spin-polarised): 2.3 min (616 k-points) and 3.0 min (315 k-points) on 16 vCPUs (AMD EPYC).", "Our DFT code, r²SCAN single point (18 atoms, 288 k-points, spin-polarised): 4.0 min on 16 vCPUs (AMD EPYC).", "Together these used 2.5 vCPU-hours."]}}